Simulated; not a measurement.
{"formula": "GeSe", "space_group": "Pnma", "property": "relaxed structure and formation energy", "method": {"name": "r²SCAN+rVV10", "program": "dft", "known_error": "On layered crystals in our tests, it missed measured formation enthalpies by 0.08 eV per atom and volumes by 1.9% on average. Its competing phases and elements may have used one too. Put on one zero, their energies agreed within 0.13 meV per atom in nine of ten, but about one magnetic run in fifty ended in another state."}, "notes": ["A learned potential took the relaxation's first steps, and DFT finished it. No distortion of lower symmetry was looked for, except any that an order of spins or orbitals brings, so the crystal may be unstable against one.", "The hull is built from a list of measured and predicted phases of these elements, in the same method. Most of those were relaxed by a learned potential and then loosely by DFT, which in a few left the potential's cell as it was.", "The formation energy is relative to diamond Ge and trigonal Se.", "A real form can lie above another if it is made at high pressure or temperature. DFT can also misrank two forms, as r²SCAN puts rutile above anatase, and hcp Co above bcc."], "caution": "Some of these results are doubtful; see the notes after them.", "structure": {"cell": {"a": 10.957, "b": 3.798, "c": 4.547}, "sites": [["Ge", "4c", 0.1242, 0.25, 0.1164], ["Se", "4c", 0.3518, 0.25, 0.9896]], "relaxed_in": "r²SCAN+rVV10", "before_relaxation": {"source": "a measured one from the Crystallography Open Database", "space_group": "Pnma", "cell": {"a": 10.79, "b": 3.82, "c": 4.38}, "sites": [["Ge", "4c", 0.121, 0.25, 0.106], ["Se", "4c", 0.352, 0.25, 0.997]]}}, "values": {"formation_energy_eV_per_atom": -0.213, "energy_above_hull_meV_per_atom": 29, "cohesive_energy_eV_per_atom": 3.59, "band_gap_eV": 1.03, "gap_is_direct": true, "least_direct_gap_eV": 1.03, "density_g_per_cm3": 5.32, "volume_Å3_per_atom": 23.65, "magnetic_order": "none", "dimensions_of_bonding": 2, "is_polar": false, "nearest_neighbours_Å": {"Ge–Se": 2.56}, "neighbours": {"Ge": "3 Se at 2.56 Å [GeSe₃ trigonal pyramid]", "Se": "3 Ge at 2.56 Å"}, "shortest_distances_of_other_pairs_Å": {"Ge–Ge": 3.48}, "lowest_mixture_of_other_formulas": [{"formula": "GeSe2", "space_group": "I-42d", "share_of_atoms": 0.75, "formation_energy_eV_per_atom": -0.301, "structure_is_from": "the Materials Project"}, {"formula": "Ge", "share_of_atoms": 0.25}], "energy_above_that_mixture_meV_per_atom": 13}, "measured": ["Measured at an unlisted temperature: a = 10.790 Å, b = 3.820 Å and c = 4.380 Å (Okazaki, Journal of the Physical Society of Japan 13, 1151, 1958; COD 1528768). The relaxed volume is 4.8% larger. In the measured cell, the relaxed fractional coordinates put every atom within 0.06 Å of its measured place.", "The measured band gap is about 1.13 eV, an indirect gap, at room temperature, from a Tauc plot of absorption, on a single crystal, taken here to be of the form with space group Pnma (Lin et al., 2026).", "The measured bulk modulus is 37.9 GPa (quoted by Hashimzade et al., arXiv:1303.2197, 2013).", "A measured gap includes the effects of vibrations and of spin–orbit coupling, which usually narrow it, and an optical one is lower again by the exciton's binding. Where the gap is indirect, a value that isn't said to be direct or indirect may be the lowest direct gap.", "Measured: band gap 1.2 eV (optical).", "Measured: band gap 1.16 eV (orthorhombic).", "Measured: cohesive energy 642 kJ/mol (heats of formation).", "Measured: cohesive energy 3.33 eV per atom (heats of formation).", "Measured: density 5.52 g/cm³ (orthorhombic).", "Measured: density 5.6 g/cm³ (orthorhombic, 298 K).", "Measured: formation enthalpy -50.3 kJ/mol (298.15 K).", "Measured: formation enthalpy -50.3 kJ/mol (298.15 K, fluorine combustion calorimetry).", "Measured: smallest direct gap 1.21 eV (orthorhombic layered, 300 K, photoreflectance).", "Measured: smallest direct gap 1.15 eV (single crystal, room-temperature absorption).", "Measured: volume 22.57 Å³/atom (diffraction)."], "notes_on_the_results": {"notes": ["Through its 3 Se, Ge shares corners with 6 Ge (Ge–Se–Ge 96 to 104°).", "The strongest bonds, judged by their lengths, form layers, and the shortest contact between those is Ge–Se at 3.48 Å.", "The crystal lies 29 meV per atom above another structure of this formula, one from Alexandria in space group R-3m. That structure has a formation energy of −0.242 eV per atom and 23.9 Å³ per atom, and is listed with 4 atoms in its primitive cell. On its own mesh of k-points, that structure's gap is 0.1 eV in r²SCAN+rVV10 (a full calculation, which looks between those k-points, may find it up to 1 eV narrower, or closed).", "The relaxed crystal is itself among the listed phases, one from the Materials Project, and the Materials Project or the COD lists a sample in its space group.", "No moments survive from a start with parallel spins.", "The band gap is direct, at Γ.", "At its size, the gap in r²SCAN+rVV10 is typically 20 to 40% too narrow, by our tests, and can be under half the real one."]}, "run_times": {"relaxation_and_ground_state": ["r²SCAN+rVV10 single point (8 atoms, 50 k-points, spin-polarised): 8 s on 4 vCPUs (AMD EPYC 9R45).", "r²SCAN+rVV10 relaxation, 2 runs (8 atoms, 9 steps): 18 s (50 k-points) and 29 s (210 k-points) on 4 vCPUs.", "r²SCAN+rVV10 single point with band energies, 2 runs (8 atoms, 60 k-points): 6 s (bands at 11 k-points) and 15 s (bands at 84 k-points) on 4 vCPUs (Intel Xeon).", "Together these used 5.1 vCPU-minutes."]}}